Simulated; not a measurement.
{"formula": "Ni2Cu2Zn", "space_group": "C2/m", "property": "plasma frequency and Fermi velocity", "method": {"name": "r²SCAN", "program": "The DFT code and BoltzTraP2 26.3.1", "known_error": "In our tests on 28 metals, its plasma frequencies missed the measured ones by 13% in the median and were mostly too high, most of all in the magnets Fe and FeSn, at 1.7 and 2.6 times the measured."}, "notes": ["BoltzTraP2 interpolated the bands from 8222 irreducible k-points. The sums over the Fermi surface are at 300 K, without spin–orbit coupling. The plasma frequency is Drude's, unscreened. All electrons are taken to have one mean free path λ, which isn't calculated. Correlations that make electrons heavier are left out."], "structure": {"cell": {"a": 7.924, "b": 3.589, "c": 5.596, "beta": 134.96}, "sites": [["Ni", "4i", 0.4001, 0, 0.2015], ["Cu", "4i", 0.1975, 0, 0.6008], ["Zn", "2a", 0, 0, 0]], "relaxed_in": "r²SCAN", "starting_structure": "a calculated one from the Alexandria database"}, "values": {"plasma_frequency_eV": 5.78, "rms_fermi_velocity_1e5_m_per_s": 4.96, "resistivity_times_mean_free_path_1e-16_ohm_m2": 7.99, "lowest_plasma_frequency_eV": 5.57, "highest_plasma_frequency_eV": 6.11, "resistivity_times_mean_free_path_along_best_axis_1e-16_ohm_m2": 7.63, "resistivity_times_mean_free_path_along_worst_axis_1e-16_ohm_m2": 8.23}, "ground_state": {"method": "r²SCAN", "program": "dft", "energy_above_hull_meV_per_atom": 44, "magnetic_order": "none"}, "notes_on_the_results": {"notes": ["The plasma frequency is 6.11 eV at 6° from a, 5.65 along b and 5.57 at 6° from the normal to the ab plane, with a root mean square of 5.78. On their own k-mesh, these sums have 0.58 states per eV and atom at the Fermi level.", "The resistivity times λ is 7.63 × 10⁻¹⁶ Ω m² at 17° from the normal to the ab plane, 8.15 along b and 8.23 at 17° from a, with a harmonic mean of 7.99."]}, "run_times": {"this_property": ["r²SCAN single point with band energies, 4 runs (5 atoms, 768 k-points): from 17 s to 24 s (both of those: bands at 320 k-points) on 4 vCPUs (AMD EPYC), summing to 82 s.", "r²SCAN single point with band energies, 8 runs (5 atoms, 768 k-points): from 9 s (bands at 922 k-points) to 15 s (bands at 1,342 k-points) on 16 vCPUs (AMD EPYC), summing to 97 s.", "BoltzTraP2, band interpolation and Boltzmann transport, 3 runs (5 atoms, 6 bands): from 11 s (352 irreducible k-points) to 34 s (2,684 irreducible k-points) on 4 vCPUs (AMD EPYC), summing to 56 s.", "BoltzTraP2, band interpolation and Boltzmann transport (5 atoms, 6 bands, 8,222 irreducible k-points): 3.0 min on 32 vCPUs (Intel Xeon).", "Together these used 2.2 vCPU-hours."]}}